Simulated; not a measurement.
{"formula": "HfCu2Zn2", "space_group": "Pmmn", "property": "orbital make-up of the electronic states", "method": {"name": "r²SCAN, with Löwdin's projections of the states", "program": "our DFT code", "known_error": "In our tests on 61 crystals, our DFT code and VASP agreed within 0.05 eV on a centre and 1 point on a share nine times in ten, but another choice of orbitals often changes a share by 10 to 60% of itself, and typically moves a centre by 0.1 eV, or by 0.3 for an early metal's d and 0.7 for a metal's p."}, "notes": ["Our DFT code projects the states on free atoms' orbitals, made orthogonal by Löwdin's method, and our own script averages over energy, so counts and shares are approximate.", "A shell's centre is the mean energy of the middle 80% of its filled states, over all its element's atoms, and its marks are the means around their 10% and 90% points. Its count includes its share of the bonds, so a formally empty shell has one too.", "In our tests against measurement (in arXiv:1505.05245 and arXiv:2007.11150), r²SCAN put the d states of Zn and Cd 1.6 to 3.2 eV too high.", "Energies are from the Fermi level, and states are counted down to −12 eV, or −17 for Hf 5d and Zn 3d. A shell may have gaps between its marks, so its centre is a mean and needn't be a level. Weight in a distant band can pull a mark far out, and the centre too.", "Densities of states are of both spins, and are converged to about 5%, except beside narrow peaks and in dips. Those at the Fermi level are averaged over about 0.1 eV, so beside a steep edge they take in its tail.", "The rest of the states lies in shells that aren't named, such as most elements' outer s, or in no orbital, as between the atoms. Most metals' empty p shells aren't projected on, so their neighbours' counts and shares take in part of that weight.", "These states are calculated without spin–orbit coupling, which would split Hf 5d."], "values": {"filled_shells": {"Hf 5d": {"electrons_per_atom": 3.5, "centre_eV": -2.22, "lower_mark_eV": -5.8, "upper_mark_eV": -0.3}, "Cu 3d": {"electrons_per_atom": 9.7, "centre_eV": -3.22, "lower_mark_eV": -4.2, "upper_mark_eV": -2.2}, "Zn 3d": {"electrons_per_atom": 9.9, "centre_eV": -7.47, "lower_mark_eV": -7.9, "upper_mark_eV": -7.0}}, "states_at_the_fermi_level_per_eV_per_atom": 0.4, "mean_states_per_eV_per_atom_in_ranges_from_the_fermi_level": {"−1.5 to 0 eV": 0.49, "−0.3 to 0 eV": 0.46, "0 to 0.3 eV": 0.41, "0 to 1.5 eV": 0.37}, "shares_at_the_fermi_level_percent": {"Hf 5d": 50, "Cu 3d": 11, "Zn 3d": 1, "the rest": 38}, "states_at_the_fermi_level_per_eV_per_atom_of_its_element": {"Hf 5d": 1.0, "Cu 3d": 0.11, "Zn 3d": 0.011}}, "structure": {"origin_choice": 2, "cell": {"a": 2.988, "b": 4.21, "c": 11.585}, "sites": [["Hf", "2a", 0.25, 0.25, 0.2493], ["Cu", "2a", 0.25, 0.25, 0.6487], ["Cu", "2b", 0.25, 0.75, 0.9682], ["Zn", "2a", 0.25, 0.25, 0.8589], ["Zn", "2b", 0.25, 0.75, 0.53]], "relaxed_in": "r²SCAN", "starting_structure": "a calculated one from the Alexandria database"}, "ground_state": {"method": "r²SCAN", "program": "our DFT code", "energy_above_hull_meV_per_atom": 77, "magnetic_order": "none"}, "notes_on_the_results": {"notes": ["Within 1.5 eV of the Fermi level the density of states, per eV and atom and averaged over about 0.1 eV, is highest (0.69) at −0.50 eV. Within 1.5 eV of the Fermi level it is lowest (0.22) at the upper end of that range."]}, "run_times": {"this_property": ["Our DFT code, r²SCAN single point with density of states (10 atoms, 324 k-points, 2,112-point k-mesh for the density of states): 48 s on 16 vCPUs (Intel Xeon)."]}}